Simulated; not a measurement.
{"formula": "OsBr6Cl2", "space_group": "P2_1/c", "property": "magnetic ground state among collinear orders", "method": {"name": "r²SCAN+rVV10", "program": "dft", "known_error": "On insulators without a U in our tests, it told rightly whether a magnet has a net moment or is an antiferromagnet in 124 of 135, missed measured ordered moments by 0.4 μB on average, and gave an order to 9 of 22 that really have none. Its competing phases and elements may have used any of our builds. Put on one zero, their energies agreed within 0.13 meV per atom in nine of ten, but about one magnetic run in fifty ended in another state."}, "notes": ["The moments are spins alone, and a site's is that within a sphere whose radius is about 0.4 of its atom's shortest bond. That holds only a third to three quarters of a 4d or 5d ion's spin.", "The values with spin–orbit coupling rest on a further run, with no atom moved and the spins started along c. All the others leave it out.", "Without a U, the gap in r²SCAN+rVV10 of a compound with moments on an open d shell can be several times too narrow.", "The magnetic orders were compared without spin–orbit coupling, which is strong on Os, and can change which is lowest."], "caution": "Some of these results are doubtful; see the notes after them.", "structure": {"cell": {"a": 7.094, "b": 7.183, "c": 10.58, "beta": 107.14}, "sites": [["Os", "2a", 0, 0, 0], ["Br", "4e", 0.1884, 0.2002, 0.534], ["Br", "4e", 0.3029, 0.6869, 0.5094], ["Br", "4e", 0.4466, 0.1907, 0.7594], ["Cl", "4e", 0.0493, 0.533, 0.7208]], "relaxed_in": "r²SCAN+rVV10", "starting_structure": "a calculated one from the Alexandria database"}, "values": {"magnetic_order": "antiferromagnetic", "kind_of_order_is_decided_in_this_method": true, "net_moment_μB_per_formula_unit": 0.0, "site_moments_μB": {"Os": [1.05, -1.05], "Cl": [0.17, -0.17]}, "with_spin_orbit": {"sizes_of_spin_moments_μB": {"Os": 0.99, "Cl": 0.16}}, "without_it_on_the_same_k_points": {"sizes_of_spin_moments_μB": {"Os": 1.05, "Cl": 0.17}}, "list_of_orders": [{"order": "the ground state's order (spins opposed in all of the Os–Os pairs at 6.40 Å, all at 7.09 Å and none at 7.19 Å)", "energy_meV_per_magnetic_atom": -9.4}, {"order": "spins opposed in half of the Os–Os pairs at 6.40 Å, none at 7.09 Å and none at 7.19 Å", "energy_meV_per_magnetic_atom": -1.5}, {"order": "spins opposed in half of the Os–Os pairs at 6.40 Å, all at 7.09 Å and all at 7.19 Å", "energy_meV_per_magnetic_atom": -1.3}, {"order": "parallel spins", "energy_meV_per_magnetic_atom": 0}]}, "ground_state": {"method": "r²SCAN+rVV10", "program": "dft", "energy_above_hull_meV_per_atom": 27}, "notes_on_the_results": {"notes": ["By their coarse meshes of k-points, the list's energies can be several meV off.", "Spins are opposed in all of the Os–Os pairs at 6.39 Å and in all at 7.09 Å. The spins form alternating (1 0 −2) layers, 4.8 Å apart. With its spins parallel, the net moment is 2.00 μB per formula unit, which counts the spin outside the spheres too.", "This is the lowest state found from 14 collinear starts. The list's distances and energies, per Os, are from rougher runs with fewer k-points, on the structure relaxed from parallel spins. With the two compared states relaxed and with the full k-points, this state lies 9.4 meV per Os below parallel spins. The list leaves out further states, from +0.2 up.", "The ground state's band edges weren't searched for again with spin–orbit coupling, so its gap with that may be too wide."]}}